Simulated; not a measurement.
{"formula": "Ba2SbTeSe5", "space_group": "Cmc2_1", "property": "Bader charges", "method": {"name": "r²SCAN+rVV10, with Bader's analysis of the density", "program": "our DFT code", "known_error": "In our tests on over 100 crystals, our DFT code's and VASP's mean charges of an element differed by 0.01 e in the median, and by about 0.3 e at most, in perchlorates, where our DFT code's match a calculation with all the electrons."}, "notes": ["Sites are numbered by element in the order of the structure's list, and are given only where an element's atoms differ by 0.05 e or more.", "A Bader charge is not an oxidation state: in a salt it's usually smaller, and in an alloy it also counts how the atoms share the space.", "Our own script averages the atoms' charges, and gives any maximum of the density on a bond between two like atoms of a non-metal or metalloid to those atoms.", "Electrons between the atoms, as in an electride, count as an atom's unless the density has a maximum there.", "The values leave out spin–orbit coupling."], "structure": {"cell": {"a": 5.017, "b": 17.904, "c": 12.528}, "sites": [["Ba", "4a", 0, 0.107, 0], ["Ba", "4a", 0, 0.134, 0.3628], ["Sb", "4a", 0, 0.4407, 0.2573], ["Te", "4a", 0, 0.2167, 0.6397], ["Se", "4a", 0, 0.031, 0.6917], ["Se", "4a", 0, 0.2913, 0.0524], ["Se", "4a", 0, 0.3186, 0.3624], ["Se", "4a", 0, 0.3571, 0.6794], ["Se", "4a", 0, 0.4819, 0.9299]], "relaxed_in": "r²SCAN+rVV10", "starting_structure": "a calculated one from the Alexandria database"}, "values": {"mean_charges_e": {"Ba": 1.48, "Sb": 0.97, "Te": 0.4, "Se": -0.87}, "charges_of_unlike_sites_e": {"Se1": -0.81, "Se2": -0.69, "Se3": -0.94, "Se4": -0.89, "Se5": -1.0}, "mean_basin_volumes_Å3": {"Ba": 28.0, "Sb": 23.4, "Te": 30.1, "Se": 34.3}}, "ground_state": {"method": "r²SCAN+rVV10", "program": "our DFT code", "energy_above_hull_meV_per_atom": 54, "magnetic_order": "none"}, "run_times": {"this_property": ["Our DFT code, r²SCAN+rVV10 single point with Bader charges (18 atoms, 160 k-points): 47 s on 16 vCPUs (AMD EPYC)."]}}